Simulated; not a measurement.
{"step": "SiCl3OCH(CH3)2* → CH3CH(CH3)O* + SiCl3*", "face": "C54-TiSi₂(111)", "about": "Part of a network of reactions for the thermal atomic layer deposition of TiSi2 on itself. The slab was cut from the crystal at rev-vdW-DF2's lattice (a = 4.805, b = 8.267, c = 8.541 Å), and is 6.9 Å thick, with its lowest 42% of atoms held and Si outermost. In rev-vdW-DF2 it had the lowest surface energy of 26 endings of 9 low-index faces that aren't polar, each in its smallest cell, at chemical potentials midway between those of the film's equilibria with its two neighbouring solids. In rev-vdW-DF2's tests of this slab with Cl, CO and an adatom, a finer k-mesh than the energies' moved an energy of adsorption by up to 0.01 eV (1.1%), a wider cell (where the site was the same) by 0.006 eV (0.5%), and more held layers by 0.04 eV (3.5%), where the percentages are of those energies' mean size. The film is taken to be this form of the crystal, though it may grow in another, or be amorphous.", "method": "Plane-wave PAW DFT in our DFT code. rev-vdW-DF2 made the structures and vibrations, from starts that learned potentials proposed, and r²SCAN+rVV10, optB88-vdW and RPBE are single points on those structures. optB88-vdW is close kin to rev-vdW-DF2, so their agreement shows little, and RPBE has no dispersion, so it binds large fragments too weakly. A star marks what is adsorbed. Each fragment is alone in its cell on a clean face, where a film that grows is crowded and rough. Energies are electronic, with no zero-point energy unless they say so. The slab is Ti24Si48, with its lowest 30 atoms held, in a cell of 1.36 nm² by 25 Å, with a dipole correction. Its k-mesh is 2×2 shifted for structures and 3×3 for energies, which are extrapolated from a Gaussian smearing of 0.2 eV. Each energy had a search for lower electronic states. rev-vdW-DF2's also tested for a magnet, and the other methods have spin only where it found one. Wavenumbers are with the slab held still, so by the reduced mass the stretch of a bond to one of its atoms is too low, by up to about half where that atom is much the lighter. Reactants and products are each at their lowest found, and apart, from runs that aren't among those timed here. For a metal complex that any cycle doses, a whole silane, H2, O2, O3 and N2O, that is only among the forms in which it lands from the gas. Free molecules and solids were relaxed in rev-vdW-DF2 too, in cells and meshes of their own, and each method has one cutoff for them and the slab. Atoms count as bonded within 1.22 times the sum of their covalent radii plus 0.1 Å, and hollows of different stacking aren't told apart.", "search": "The learned potential PET-MAD began 36 scans and 80 guesses with the bonds half made, and refined the lowest, which it also tried at 24 other places. Another learned potential climbed from 32 copies of the lowest tops. DFT tried 2 of the lowest paths, and a lower one may exist. Moves between sites and conformers are taken to be faster than the step. One calculator jumped between all these structures, which is the likely cause of any warning on its trajectory's energy.", "known_errors": ["Against 15 barriers of small molecules on Ru, Rh, Ir and NiAl, derived from measurements (three are those of functionals that match molecular beams, one of them RPBE), the mean absolute error was 0.41 eV (46% of the mean size) in rev-vdW-DF2, 0.50 (55%) in r²SCAN+rVV10, 0.35 (39%) in optB88-vdW and 0.16 (18%) in RPBE. On average rev-vdW-DF2 put the 7 from the gas 0.56 eV (77%) too low, the 5 splittings on the surface 0.29 eV (31%) too low and the 3 recombinations 0.28 eV (22%) too high. In rev-vdW-DF2, 29 differences between them of over 0.2 eV (0.87 on average) were 58% off, and 86% had the right sign. So rev-vdW-DF2 missed our pass mark (0.2 eV and 25%, with differences under 50% off and 85% right in sign). RPBE met it. Trends between faces are barely tested. No measured case had a halogen, a precursor or a large ligand, or was on Mo or a silicide.", "A random 162 steps were searched again on PET-MAD alone, about three times as hard and from another seed. In rev-vdW-DF2 its top was over 0.1 eV lower (about 14% of a typical barrier) in 24, and that much higher in 11. Only 10 of the lower ones were converged saddles that lead to the products, and those were at most 0.5 eV lower.", "As a test of the program alone, VASP made r²SCAN+rVV10 single points on the same structures for 1099 steps of smaller fragments without spin. Its barriers differed from our DFT code's by a mean 0.004 eV (0.6% of their mean size), and by at most 0.03."], "outcome": "On the lowest proposed path DFT couldn't converge this step's saddle, so the barrier is only an estimate, which may be too high or too low. The top is no stationary point: DFT relaxed it with its reacting coordinates held where PET-MAD's path was highest, and with springs on any other bond within the adsorbate that was about to part. ", "reaction_energy_eV": {"rev-vdW-DF2": -0.43, "r²SCAN+rVV10": -0.29, "optB88-vdW": -0.31, "RPBE": 0.11, "range": "0.54 eV, 189% of their mean size (0.14 eV without RPBE)", "signs": "differ, but only by RPBE's"}, "in_rev-vdW-DF2": {"apart": {"SiCl3OCH(CH3)2*": "no bond to the slab", "CH3CH(CH3)O*": "O to 1 Si and 1 Ti", "SiCl3*": "Si to 1 Si and 1 Ti"}, "at_the_top": {"bonds_to_the_slab_Å": {"O11–Si(s)": [1.89], "Si12–Si(s)": [2.43], "Cl13–Ti(s)": [2.69]}, "own_bonds_Å": {"C1–C5": 1.51, "C5–C7": 1.52, "C5–O11": 1.5, "O11–Si12": 1.89, "Si12–Cl13": 2.19, "Si12–Cl14": 2.25, "Si12–Cl15": 2.1}, "bader_charge_e": -0.97, "bader_charges_e": {"C1": 0.03, "C5": 0.38, "C7": 0.01, "O11": -1.36, "Si12": 2.01, "Cl13": -0.71, "Cl14": -0.7, "Cl15": -0.71}, "work_function_eV": {"clean": 4.68, "with_it": 4.9}, "d_band_centre_of_the_bonded_atoms_when_clean_eV": 1.13, "largest_move_of_a_slab_atom_Å": 0.53, "wavenumbers_cm-1": "42 43 54 59 79 108 123 142 161 168 178 208 219 236 247 297 315 327 378 393 445 494 541 736 869 906 917 1078 1127 1153 1313 1341 1353 1367 1424 1429 1436 1450 2898 2935 2941 2991 3009 3031 3052", "structure_Å": "C1 0.00 0.00 3.29; H2 -0.12 -0.61 4.19; H3 0.10 1.05 3.59; H4 0.92 -0.30 2.77; C5 -1.20 -0.14 2.37; H6 -1.02 0.45 1.45; C7 -2.50 0.37 2.99; H8 -2.48 1.47 2.96; H9 -2.62 0.05 4.03; H10 -3.38 0.04 2.42; O11 -1.27 -1.55 1.88; Si12 -2.70 -2.76 2.12; Cl13 -1.32 -4.45 1.80; Cl14 -4.57 -3.99 2.31; Cl15 -2.58 -2.56 4.21; Si(s) -0.75 -1.81 0.08; Si(s) -3.15 -2.19 -0.20; Ti(s) -1.69 -4.30 -0.86"}}, "notes": ["SiCl3OCH(CH3)2* is taken as it lands from the gas, with no full bond from its Si to the slab. A form with one may be much lower, and may be the one in which it lands on another face.", "Another path has a saddle in rev-vdW-DF2, at +0.62 eV from this top.", "In RPBE the reactant lies above the free molecule at this structure, so that method's rates here mean little."], "run_times": ["a search for a fragment's poses with the learned potential PET-MAD (87 atoms): 524 s on 16 vCPUs (AMD EPYC).", "a search for a step's saddles with the learned potential PET-MAD (87 atoms): 2,855 s on 16 vCPUs (AMD EPYC).", "rev-vdW-DF2 search for a saddle and its ends in our DFT code, with the learned potential PET-MAD choosing the steps (87 atoms): 2,683 s on 16 vCPUs (AMD EPYC).", "rev-vdW-DF2 relaxation of a slab in our DFT code (72 atoms): 25 s on 16 vCPUs (AMD EPYC).", "rev-vdW-DF2 single point on a slab in our DFT code, with a search for lower electronic states, 3 runs (72 to 87 atoms): 14 to 272 s each on 16 vCPUs (AMD EPYC).", "r²SCAN+rVV10 single point on a slab in our DFT code, with a search for lower electronic states, 2 runs (72 to 87 atoms): 85 to 222 s each on 16 vCPUs (AMD EPYC, Intel Xeon).", "optB88-vdW single point on a slab in our DFT code, with a search for lower electronic states, 2 runs (72 to 87 atoms): 27 to 42 s each on 16 vCPUs (AMD EPYC).", "RPBE single point on a slab in our DFT code, with a search for lower electronic states, 2 runs (72 to 87 atoms): 19 to 61 s each on 16 vCPUs (AMD EPYC).", "searches for saddles and their ends with a learned potential, and not DFT (87 atoms): 16 s on one shared H100.", "rev-vdW-DF2 force constants of an adsorbate by finite differences in our DFT code, 3 runs (87 atoms): 497 to 913 s each on 16 vCPUs (AMD EPYC, Intel Xeon)."]}